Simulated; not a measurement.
{"formula": "Ba2Pd6InBi", "space_group": "C2/m", "property": "plasma frequency and Fermi velocity", "method": {"name": "r²SCAN", "program": "The DFT code and BoltzTraP2 26.3.1", "known_error": "In our tests on 28 metals, its plasma frequencies missed the measured ones by 13% in the median and were mostly too high, most of all in the magnets Fe and FeSn, at 1.7 and 2.6 times the measured."}, "notes": ["BoltzTraP2 interpolated the bands from 1721 irreducible k-points. The sums over the Fermi surface are at 300 K, without spin–orbit coupling. The plasma frequency is Drude's, unscreened. All electrons are taken to have one mean free path λ, which isn't calculated. Correlations that make electrons heavier are left out."], "structure": {"cell": {"a": 13.02, "b": 5.723, "c": 9.044, "beta": 133.28}, "sites": [["Ba", "4i", 0.2537, 0, 0.7123], ["Pd", "4i", 0.2468, 0, 0.0958], ["Pd", "8j", 0.0231, 0.2437, 0.7729], ["In", "2a", 0, 0, 0], ["Bi", "2d", 0, 0.5, 0.5]], "relaxed_in": "r²SCAN", "starting_structure": "a calculated one from the Alexandria database"}, "values": {"plasma_frequency_eV": 2.52, "rms_fermi_velocity_1e5_m_per_s": 3.48, "resistivity_times_mean_free_path_1e-16_ohm_m2": 29.9, "lowest_plasma_frequency_eV": 1.9, "highest_plasma_frequency_eV": 2.83, "resistivity_times_mean_free_path_along_best_axis_1e-16_ohm_m2": 23.7, "resistivity_times_mean_free_path_along_worst_axis_1e-16_ohm_m2": 47.2}, "ground_state": {"method": "r²SCAN", "program": "dft", "energy_above_hull_meV_per_atom": 93, "magnetic_order": "none"}, "notes_on_the_results": {"notes": ["The plasma frequency is 2.83 eV along b, 2.71 at 5° from the normal to the ab plane and 1.90 at 5° from a, with a root mean square of 2.52. On their own k-mesh, these sums have 0.49 states per eV and atom at the Fermi level.", "The resistivity times λ is 23.7 × 10⁻¹⁶ Ω m² along b, 27.1 at 2° from the normal to the ab plane and 47.2 at 2° from a, with a harmonic mean of 29.9."]}, "run_times": {"this_property": ["r²SCAN single point with band energies, 8 runs (10 atoms, 180 k-points): from 24 s (bands at 93 k-points) to 46 s (bands at 861 k-points) on 16 vCPUs (Intel Xeon), summing to 5.0 min.", "BoltzTraP2, band interpolation and Boltzmann transport, 4 runs (10 atoms, 4 bands): from 3 s (93 irreducible k-points) to 12 s (1,721 irreducible k-points) on 4 vCPUs (AMD EPYC), summing to 21 s.", "Together these used 82 vCPU-minutes."]}}